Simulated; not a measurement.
{"formula": "K", "space_group": "Im-3m", "property": "the elastic constants, and the bulk, shear and Young's moduli", "method": {"name": "small strains, starting from the crystal as relaxed in LAK", "program": "VASP 6.6.1", "run_in": "LAK", "as_run": ["VASP strained the relaxed crystal, in LAK."], "in_general": "The cell is strained slightly along each independent direction, its atoms are relaxed, and the elastic constants are read from the stresses, in the ground state's own method and magnetic order. The moduli are Hill's means for a dense polycrystal at 0 K. They say how a perfect crystal gives at first, and nothing of when it yields or breaks. Our DFT code, VASP or ABINIT gives the forces and stresses, and our own scripts fit the constants to them. Outside our DFT code they also relax the atoms, and they correct VASP's stress for its cutoff."}, "notes": ["VASP strained the relaxed crystal, in LAK."], "caution": "Some of these results are doubtful; see the notes after them.", "values": {"bulk_modulus_in_GPa": 3.7, "shear_modulus_in_GPa": 1.3, "Young's_modulus_in_GPa": 3.5}, "structure": {"cell": {"a": 5.276}, "sites": [["K", "2a", 0, 0, 0]], "relaxed_in": "LAK", "starting_structure": "a measured one from the Crystallography Open Database"}, "notes_on_the_results": {"notes": ["Elastic constants in GPa (atoms relaxed under strains of about 2%): C₁₁ = 4.3, C₁₂ = 3.4, C₄₄ = 2.5.", "A polycrystal, by Hill's mean: bulk modulus 3.7 GPa, shear modulus 1.3 GPa, Young's modulus 3.5 GPa, Poisson's ratio 0.35. The crystal is so anisotropic that the mean is only a rough guide, since Reuss's and Voigt's bounds put the shear modulus between 0.9 and 1.7 GPa."]}, "run_times": {"this_calculation": ["The learned potential PET-OMat, finite-difference Hessian to precondition DFT's relaxation, 2 runs (1 atom): 1 s each on 4 vCPUs (AMD EPYC).", "VASP, LAK relaxation in a fixed cell for the elastic constants, 2 runs (1 atom, 18×18×18 k-mesh, 1 step): 5.0 to 5.5 min each on 4 vCPUs (Intel Xeon).", "Together these used 42 vCPU-minutes."]}}